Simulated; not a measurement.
{"material": "amorphous SiO₂/largely crystalline HfO₂ with an oxide layer of 75% Sc and 25% C", "family": "dipole layers between amorphous silica and largely crystalline hafnia", "design": {"dopant": "Sc", "codopant": "C", "share": 25}, "added_cations_1e14_per_cm2": {"C": 1.81, "Sc": 5.44}, "method": "Learned potentials made this structure. NEP89 quenched the two films, and PET-MAD relaxed them, and then, with every mass set to 25 u, melted the middle of the stack at 5000 K, held it at 3200 K for 4.5 ps, cooled it to 1400 K in 9 ps and then to 100 K, and relaxed it. r²SCAN at 500 eV (PAW, Γ point, dipole correction) then relaxed it for up to 12 steps, towards 0.12 eV/Å. Atoms tagged 0 stayed where the potentials put them, and those tagged 2 moved as one body. The undoped stacks' and crystalline oxides' values were calculated beforehand in the DFT code, with the same PAW files. A threshold shift is the vacuum step of a blank, which is the same stack with a layer of HfO₂, less this stack's. In trials with C alone, no chain of bonds joined the silica to the hafnia in 12 of 16 cells. The shift of such a cell is that of two separate faces with the oxide between them, and not of a bonded gate stack. About half of the carbon was free CO₂.", "check_against_measurements": "This method missed its check: for six elements, differences between mean shifts were 0.32 V off, where 0.25 was allowed and predicting no change gives 0.44. That supports a large change's direction, and not its size. The other quantities are unchecked. No measured shift was compared for C. Measured with Sc alone, in other stacks: −0.05 V for a whole film of its oxide, with fixed charge taken out (Adachi et al., ECS Transactions 11(4), 157, 2007).", "limits": "There is no silicon channel, gate metal or fixed charge, and the layer was put at the interface by hand. The potentials have no explicit long-range electrostatics. PET-MAD's energies favour large dipoles more than r²SCAN's do, so it probably exaggerates differences between layers. The slab's free faces can set its gap. The melt's height is fixed by an assumed volume for each oxide, which the added thickness mostly repeats.", "note": "This is one small glass. Its step scatters from glass to glass by 0.6 to 1.2 V, depending on the layer, so only the mean of many is a prediction. A state's shares are as the DFT code divides it among the atoms, and another division would give other shares.", "zero_of_the_shifts": "The blank only adds HfO₂ to HfO₂, which should shift nothing, yet its vacuum step lies 0.26 ± 0.05 V from that of the stack with no layer, for an unknown cause. So the zero of these shifts is unsure by about that much, and those from the blank were mostly more negative than the measured ones. This layer's mean shift is negative from the blank and positive from the stack with no layer, so the calculation doesn't show which way it moves a threshold.", "threshold_shift_of_all_cells_V": {"mean": -0.112, "standard_error": 0.085, "cells": 128, "mean_from_the_stack_with_no_layer": 0.152}, "r2SCAN": {"vacuum_step_hafnia_less_silica_eV": -1.821, "slab_gap_eV": 3.544, "highest_filled_state_shares": {"O": 0.93, "Si": 0.04, "Hf": 0.0, "Sc": 0.03, "C": 0.0}, "lowest_empty_state_shares": {"O": 0.39, "Si": 0.0, "Hf": 0.6, "Sc": 0.0, "C": 0.0}, "threshold_shift_V": 0.213, "largest_force_left_eV_per_angstrom": 0.08, "dopants": {"C": {"effective_coordination_number": 2.48, "oxygen_bond_angstrom": 1.22, "share_of_its_oxygens_on_Si": 0.0, "share_of_its_oxygens_on_Hf": 0.2}, "Sc": {"effective_coordination_number": 4.82, "oxygen_bond_angstrom": 2.063, "share_of_its_oxygens_on_Si": 0.44, "share_of_its_oxygens_on_Hf": 0.59}}, "Si_O_Si_bridges": 43, "oxygens_on_one_Si": 10, "O_O_bonds": 0}, "structure_from_the_learned_potentials": {"cell_angstrom": [10.5, 10.5, 29.0], "elements": "O O O Si O Si O Si O O O Si Si O Si O Si O O Si O O O Si Si O O O Si Si O Si O Si O Si O Si O Si O O Si O Si O O O O Si O O O O O O O O O O Si O Si O Si O O O O O Si O Hf Hf O Hf O O O O O O Hf O Hf Hf O Hf O Hf O O O O O Hf Hf Hf O O Hf O Hf O O O O Hf Hf O O O Hf O O O Hf O O Hf O O O Hf O O O O O O Hf O Hf O O O Hf O O Hf O O Hf O O O O Sc O C Sc O C O O Sc O O O O Sc O Sc Sc O", "tags": "111010011010001111101001000000111001010101100100101101010011110010001110222112122122121111221112111212121121212122121122212221212111212212121221111111111111111111111", "positions_angstrom": [[2.791, 5.832, 10.066], [4.261, 9.781, 11.89], [4.69, 0.584, 9.891], [3.048, 6.274, 8.481], [6.081, 6.477, 10.239], [3.704, 4.766, 6.016], [3.866, 1.414, 7.526], [5.483, 10.042, 10.837], [7.815, 7.088, 12.334], [5.513, 8.206, 5.401], [9.074, 4.752, 12.278], [8.765, 9.824, 6.334], [5.03, 0.634, 8.343], [2.208, 0.648, 5.577], [0.179, 0.702, 11.433], [5.258, 7.174, 12.771], [5.67, 7.482, 9.042], [0.05, 10.238, 10.113], [8.4, 1.396, 9.871], [8.962, 6.721, 6.525], [5.229, 4.279, 15.78], [8.94, 5.704, 7.804], [10.147, 10.12, 5.489], [2.788, 4.458, 11.097], [7.987, 1.631, 8.32], [7.657, 6.452, 5.554], [0.04, 3.918, 8.962], [5.44, 9.821, 7.451], [5.764, 9.775, 5.844], [8.961, 4.293, 8.601], [2.491, 9.801, 9.836], [6.36, 6.461, 11.865], [2.497, 3.29, 10.009], [3.611, 1.467, 5.926], [2.461, 5.691, 5.413], [4.522, 0.769, 15.339], [8.666, 0.412, 7.523], [7.993, 1.132, 11.419], [1.766, 6.825, 7.66], [1.228, 10.466, 9.027], [6.324, 6.992, 7.598], [8.04, 4.281, 9.938], [2.656, 9.768, 11.452], [6.371, 1.542, 8.393], [6.106, 6.777, 5.993], [6.748, 0.123, 11.623], [8.414, 3.063, 7.671], [5.112, 5.533, 5.59], [1.251, 1.549, 8.688], [1.471, 6.856, 6.05], [6.013, 8.887, 9.832], [10.189, 6.973, 11.167], [4.819, 0.511, 5.249], [3.884, 2.05, 14.529], [8.879, 8.308, 6.93], [7.878, 9.097, 15.009], [3.632, 4.993, 7.636], [3.628, 3.132, 5.603], [3.99, 4.228, 12.113], [0.267, 2.261, 11.009], [9.28, 6.369, 12.337], [6.239, 7.837, 16.055], [1.202, 9.896, 5.996], [1.726, 8.403, 5.516], [7.813, 4.076, 11.55], [1.096, 9.805, 7.6], [4.09, 7.516, 8.679], [7.354, 10.024, 5.517], [7.59, 2.559, 12.02], [1.622, 0.342, 12.118], [0.995, 2.817, 9.666], [10.402, 6.494, 5.783], [4.02, 9.405, 23.317], [9.277, 9.4, 23.329], [5.167, 0.652, 23.751], [3.146, 9.341, 19.603], [1.655, 4.153, 20.085], [0.24, 2.4, 21.932], [6.954, 5.803, 18.002], [5.492, 5.904, 21.932], [5.163, 4.155, 23.746], [1.709, 7.624, 20.007], [4.016, 5.902, 23.316], [8.023, 2.4, 21.746], [5.46, 0.637, 18.123], [1.358, 0.652, 22.214], [6.824, 4.124, 20.109], [0.294, 4.359, 18.261], [2.35, 4.166, 15.224], [8.103, 5.725, 19.632], [0.243, 9.402, 21.934], [8.018, 5.904, 21.745], [9.311, 0.722, 19.992], [9.307, 4.011, 19.625], [3.821, 1.152, 16.85], [1.353, 7.651, 22.21], [5.565, 4.36, 17.654], [2.76, 2.394, 19.631], [7.161, 7.7, 19.934], [2.727, 0.657, 23.69], [0.2, 0.529, 18.504], [10.42, 7.646, 23.744], [3.085, 5.844, 19.562], [5.162, 7.652, 23.747], [0.795, 7.441, 16.216], [6.714, 0.676, 20.064], [7.981, 0.652, 23.707], [0.669, 7.702, 18.135], [4.017, 2.402, 23.319], [1.522, 0.694, 20.092], [2.766, 5.898, 21.727], [10.322, 6.492, 13.632], [1.354, 4.15, 22.212], [2.772, 9.413, 21.729], [1.762, 9.514, 18.149], [5.498, 9.405, 21.937], [8.029, 2.404, 19.578], [4.056, 3.794, 19.017], [2.723, 4.153, 23.685], [9.275, 2.398, 23.329], [0.238, 5.899, 21.929], [4.157, 9.821, 14.754], [7.977, 7.653, 23.702], [6.608, 4.153, 22.228], [10.42, 4.149, 23.746], [4.224, 7.568, 19.951], [2.77, 2.4, 21.728], [10.079, 0.192, 16.408], [2.724, 7.654, 23.679], [9.228, 2.039, 17.908], [8.093, 9.605, 19.643], [7.319, 10.145, 17.837], [9.272, 5.898, 23.328], [4.711, 9.274, 18.177], [7.977, 4.151, 23.702], [8.027, 9.41, 21.746], [1.016, 5.84, 15.144], [10.424, 0.649, 23.749], [9.756, 9.12, 18.64], [6.612, 0.653, 22.231], [10.467, 4.569, 16.376], [5.497, 2.402, 21.938], [6.607, 7.653, 22.229], [2.675, 6.532, 14.08], [1.442, 2.406, 17.993], [4.396, 6.031, 17.974], [2.356, 8.388, 12.205], [2.314, 2.37, 15.95], [0.904, 1.325, 15.005], [10.24, 1.03, 15.403], [4.035, 4.168, 14.129], [1.491, 4.746, 11.993], [7.062, 8.473, 15.528], [1.74, 5.812, 18.101], [4.044, 0.801, 19.595], [1.379, 6.661, 12.067], [9.279, 0.506, 12.211], [6.518, 4.863, 12.111], [6.068, 0.828, 15.88], [9.777, 6.288, 18.7], [5.598, 7.497, 18.437], [9.186, 1.532, 14.91], [3.818, 8.142, 13.666], [7.989, 1.147, 16.528], [6.615, 2.453, 17.964]]}, "structure_after_r2SCAN": {"cell_angstrom": [10.5, 10.5, 29.0], "elements": "O O O Si O Si O Si O O O Si Si O Si O Si O O Si O O O Si Si O O O Si Si O Si O Si O Si O Si O Si O O Si O Si O O O O Si O O O O O O O O O O Si O Si O Si O O O O O Si O Hf Hf O Hf O O O O O O Hf O Hf Hf O Hf O Hf O O O O O Hf Hf Hf O O Hf O Hf O O O O Hf Hf O O O Hf O O O Hf O O Hf O O O Hf O O O O O O Hf O Hf O O O Hf O O Hf O O Hf O O O O Sc O C Sc O C O O Sc O O O O Sc O Sc Sc O", "tags": "111010011010001111101001000000111001010101100100101101010011110010001110222112122122121111221112111212121121212122121122212221212111212212121221111111111111111111111", "positions_angstrom": [[2.733, 5.811, 10.041], [4.262, 9.735, 11.846], [4.719, 0.57, 9.894], [3.048, 6.274, 8.481], [6.022, 6.416, 10.203], [3.704, 4.766, 6.016], [3.866, 1.414, 7.526], [5.504, 10.01, 10.82], [7.891, 7.098, 12.092], [5.513, 8.206, 5.401], [9.116, 4.702, 12.217], [8.765, 9.824, 6.334], [5.03, 0.634, 8.343], [2.208, 0.648, 5.577], [0.194, 0.693, 11.437], [5.32, 7.236, 12.715], [5.671, 7.461, 9.032], [0.062, 10.227, 10.115], [8.422, 1.386, 9.862], [8.962, 6.721, 6.525], [4.82, 4.42, 15.343], [8.94, 5.704, 7.804], [10.147, 10.12, 5.489], [2.913, 4.392, 10.974], [7.987, 1.631, 8.32], [7.657, 6.452, 5.554], [0.04, 3.918, 8.962], [5.44, 9.821, 7.451], [5.764, 9.775, 5.844], [8.961, 4.293, 8.601], [2.515, 9.871, 9.786], [6.39, 6.466, 11.808], [2.491, 3.265, 9.91], [3.611, 1.467, 5.926], [2.461, 5.691, 5.413], [4.003, 0.941, 14.888], [8.666, 0.412, 7.523], [7.99, 1.119, 11.4], [1.766, 6.825, 7.66], [1.212, 10.481, 9.009], [6.324, 6.992, 7.598], [8.022, 4.286, 9.922], [2.66, 9.757, 11.396], [6.371, 1.542, 8.393], [6.106, 6.777, 5.993], [6.762, 0.09, 11.616], [8.414, 3.063, 7.671], [5.112, 5.533, 5.59], [1.177, 1.55, 8.633], [1.471, 6.856, 6.05], [6.038, 8.855, 9.822], [10.262, 6.72, 10.881], [4.819, 0.511, 5.249], [3.32, 2.169, 14.062], [8.879, 8.308, 6.93], [7.515, 9.184, 14.566], [3.632, 4.993, 7.636], [3.628, 3.132, 5.603], [4.219, 4.194, 11.832], [0.317, 2.249, 11.009], [9.318, 6.316, 12.11], [5.734, 8.107, 15.598], [1.202, 9.896, 5.996], [1.726, 8.403, 5.516], [7.808, 4.061, 11.534], [1.096, 9.805, 7.6], [4.09, 7.516, 8.679], [7.354, 10.024, 5.517], [7.537, 2.543, 11.965], [1.627, 0.289, 12.115], [0.976, 2.8, 9.631], [10.402, 6.494, 5.783], [3.4, 9.662, 22.802], [8.656, 9.657, 22.814], [4.546, 0.909, 23.236], [2.567, 9.585, 19.102], [1.027, 4.4, 19.554], [-0.38, 2.657, 21.418], [6.362, 6.061, 17.507], [4.872, 6.161, 21.417], [4.542, 4.412, 23.231], [1.101, 7.837, 19.482], [3.396, 6.159, 22.801], [7.402, 2.657, 21.231], [4.907, 0.878, 17.66], [0.738, 0.909, 21.7], [6.206, 4.394, 19.586], [-0.359, 4.498, 17.749], [1.985, 4.302, 15.134], [7.513, 6.004, 19.128], [-0.377, 9.659, 21.419], [7.398, 6.161, 21.23], [8.704, 0.989, 19.466], [8.698, 4.303, 19.208], [3.306, 1.349, 16.402], [0.732, 7.908, 21.696], [4.999, 4.598, 17.209], [2.17, 2.632, 19.129], [6.555, 7.967, 19.426], [2.106, 0.914, 23.175], [-0.382, 0.789, 18.01], [9.8, 7.904, 23.229], [2.46, 6.051, 19.005], [4.542, 7.91, 23.233], [0.383, 7.814, 15.786], [6.112, 0.933, 19.57], [7.36, 0.91, 23.193], [0.05, 7.954, 17.663], [3.397, 2.659, 22.804], [0.906, 0.968, 19.606], [2.145, 6.156, 21.212], [10.366, 6.574, 13.358], [0.734, 4.407, 21.697], [2.151, 9.67, 21.214], [1.177, 9.788, 17.692], [4.878, 9.662, 21.422], [7.454, 2.688, 19.094], [3.458, 4.054, 18.568], [2.103, 4.41, 23.17], [8.654, 2.655, 22.814], [-0.383, 6.156, 21.414], [3.679, 9.933, 14.46], [7.357, 7.91, 23.187], [5.988, 4.41, 21.713], [9.799, 4.406, 23.232], [3.602, 7.775, 19.427], [2.15, 2.657, 21.213], [9.443, 0.512, 15.952], [2.103, 7.911, 23.165], [8.726, 2.461, 17.452], [7.499, 9.867, 19.125], [6.797, 10.471, 17.339], [8.652, 6.155, 22.813], [4.177, 9.52, 17.732], [7.356, 4.408, 23.187], [7.406, 9.667, 21.231], [0.829, 6.043, 15.054], [9.804, 0.906, 23.234], [9.163, 9.372, 18.154], [5.992, 0.91, 21.716], [9.905, 4.834, 15.879], [4.876, 2.659, 21.423], [5.987, 7.91, 21.714], [2.637, 6.524, 13.958], [0.887, 2.591, 17.487], [3.783, 6.258, 17.428], [2.349, 8.316, 12.023], [1.784, 2.462, 15.475], [0.294, 1.528, 14.488], [9.632, 1.321, 14.926], [3.561, 4.392, 13.767], [1.802, 4.643, 12.13], [6.636, 8.654, 15.082], [1.142, 5.997, 17.492], [3.447, 1.047, 19.108], [1.426, 6.573, 11.867], [9.282, 0.504, 12.189], [6.587, 4.903, 12.153], [5.55, 1.06, 15.389], [9.174, 6.51, 18.161], [4.991, 7.714, 17.946], [8.594, 1.89, 14.467], [3.768, 8.135, 13.548], [7.392, 1.544, 16.06], [6.064, 2.702, 17.486]]}, "run_times": ["melt and quench of 2 cells with the learned potential PET-MAD, 64 runs (165 atoms): 2,082 to 5,912 s each on 4 vCPUs (AMD EPYC, Intel Xeon).", "r²SCAN relaxation, 128 runs (165 atoms): 123 to 1,053 s each on 16 vCPUs (AMD EPYC, Intel Xeon).", "HSE06 single point, 4 runs (165 atoms): 531 to 640 s each on 16 vCPUs (AMD EPYC, Intel Xeon)."]}